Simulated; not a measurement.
{"material": "GaN with Zn on 12.5% of the cation sites and Hf on 12.5% of the cation sites, stress-free", "series": ["GaN with 6 X on cation sites and 6 Hf on cation sites, in a cell of 48 formula units, stress-free: the element X changes", "GaN with 6 Zn on cation sites and 6 X on cation sites, in a cell of 48 formula units, stress-free: the element X changes", "GaN with n Zn on cation sites and n Hf on cation sites, in a cell of 48 formula units, stress-free: the number n changes"], "method": "Plane-wave PAW DFT in our DFT code, with static nuclei, in a neutral periodic cell of 48 formula units, Ga36Zn6Hf6N48. Structures were searched with the learned potential PET-MAD, which also proposed the steps, and relaxed on r²SCAN+rVV10's forces at the k-point (¼, ¼, ¼). Values in r²SCAN, PBEsol and LDA are each relaxed again in that functional, on its own lattice, and HSE06's are single points on the r²SCAN+rVV10 structures. Energies, gaps and charges are taken on four k-points that include Γ, after a search for lower electronic states, which also tries spin in the main method, and in the others if the gap is narrow. A gap is between the last filled and the first empty level there, a defect's included. The smooth cutoff is centred at 570 eV, or 510 eV in HSE06. The cell's size and c/a are free, and it keeps its hexagonal or cubic shape. The cations are in one fixed quasi-random arrangement. Coordinations are Hoppe's effective ones, with their weighted bond lengths. The layered structure is the wurtzite's own cell, relaxed with each column's mean buckling held at zero, so it needn't be a minimum. Rock salt and zinc blende have a quasi-random arrangement of their own. Two cells' levels are lined up by the mean electrostatic potential at their N atoms. There is no vibrational, surface or interface energy.", "known_errors": ["The checks against measurements give mean differences, for r²SCAN+rVV10 unless another method is named. Our marks were set beforehand. A value's is in brackets, and changes between compositions or stresses have to be within 50% of their size, with 80% going the right way.", "The lattice constant a, against AlScN and GaScN films: 0.8% off on 13 values (mark 1%); the changes are 31% off; 9 of 9 go the right way. This met our marks.", "The ratio c/a, against AlScN, AlBN, GaScN and ZnMgO films: 0.9% off on 20 values (mark 1.5%); the changes are 33% off; 12 of 12 go the right way. This met our marks.", "The HSE06 gap, against AlScN, AlBN, AlYN and ZnMgO films: 12% off on 13 values (mark 10%); the changes are 39% off; 7 of 8 go the right way. This missed our marks.", "The dopant's share past which rock salt is lower than wurtzite, against where it first appears in films: 33% off on 4 values (mark 25%). This missed our marks. It's 49% against 35 to 40% in AlScN, 37% against 58% in ZnMgO, and 19% against 30% in AlCrN.", "Other dopants weren't checked, nor the effects of vacancies or strain.", "VASP's r²SCAN+rVV10 differs by 1% on 7 energies (of 339 meV per formula unit on average).", "In undoped crystals, on 33 energies (of 350 meV per formula unit on average), the differences from the RPA are 3% for r²SCAN+rVV10, 5% for r²SCAN, 9% for PBEsol, 6% for LDA and 4% for HSE06.", "A doped cell's stress-free phases are searched twice, the second time harder. So a lower form may remain.", "Another quasi-random arrangement of the dopants changed 36 energies between phases by 5% on average, and 27 meV per formula unit at most."], "energy_over_the_wurtzite_phase_meV_per_formula_unit": {"layered hexagonal (held flat)": {"r²SCAN+rVV10": 312.9, "r²SCAN": 320.2, "PBEsol": 295.7, "LDA": 306.8, "HSE06": 313.7, "methods_agree_on_the_sign": "yes"}, "rock salt": {"r²SCAN+rVV10": 590.7, "r²SCAN": 647.0, "PBEsol": 568.7, "LDA": 579.4, "HSE06": 647.1, "methods_agree_on_the_sign": "yes"}, "zinc blende": {"r²SCAN+rVV10": 2.0, "r²SCAN": 2.5, "PBEsol": -0.6, "LDA": -2.4, "HSE06": 8.8, "methods_agree_on_the_sign": "no"}}, "lowest_of_these": {"r²SCAN+rVV10": "wurtzite or zinc blende (within 2 meV)", "r²SCAN": "wurtzite", "PBEsol": "zinc blende or wurtzite (within 2 meV)", "LDA": "zinc blende", "HSE06": "wurtzite"}, "changes": {"from": "GaN, stress-free", "the layered hexagonal (held flat) phase's energy over the wurtzite phase's, in meV per formula unit": {"r²SCAN+rVV10": -177.3, "r²SCAN": -175.2, "PBEsol": -172.4, "LDA": -180.2, "HSE06": -176.0, "methods_agree_on_the_sign": "yes"}, "the rock salt phase's energy over the wurtzite phase's, in meV per formula unit": {"r²SCAN+rVV10": -300.6, "r²SCAN": -300.1, "PBEsol": -291.8, "LDA": -301.2, "HSE06": -308.0, "methods_agree_on_the_sign": "yes"}, "the zinc blende phase's energy over the wurtzite phase's, in meV per formula unit": {"r²SCAN+rVV10": -11.7, "r²SCAN": -11.5, "PBEsol": -12.2, "LDA": -13.2, "HSE06": -10.1, "methods_agree_on_the_sign": "yes"}, "the wurtzite phase's gap, in eV": {"r²SCAN+rVV10": -0.71, "r²SCAN": -0.69, "PBEsol": -0.64, "LDA": -0.7, "HSE06": -0.72, "methods_agree_on_the_sign": "yes"}, "the wurtzite phase's last filled and first empty levels, in eV": {"HSE06": [0.48, -0.24]}}, "phases": {"wurtzite": {"search": "PET-MAD relaxed 51 starts, of which 51 kept this phase, and r²SCAN+rVV10 refined 2.", "r²SCAN+rVV10": {"a_A": 3.242, "c_A": 5.198, "c_over_a": 1.604, "mean_u": 0.3812, "least_and_most_buckling_of_a_column_A": [0.46, 0.69], "volume_per_cation_site_A3": 23.66, "by_element": {"Ga": {"coordination": 3.9, "bond_A": 1.95, "bader_charge_e": 1.66}, "Hf": {"coordination": 4.0, "bond_A": 2.04, "bader_charge_e": 2.33}, "Zn": {"coordination": 3.9, "bond_A": 2.03, "bader_charge_e": 1.11}, "N": {"coordination": 3.9, "bond_A": 1.97, "bader_charge_e": -1.67}}}, "r²SCAN": {"a_A": 3.249, "c_A": 5.212}, "PBEsol": {"a_A": 3.245, "c_A": 5.206}, "LDA": {"a_A": 3.214, "c_A": 5.159}, "gap_eV": {"r²SCAN+rVV10": 1.66, "r²SCAN": 1.67, "PBEsol": 1.25, "LDA": 1.43, "HSE06": 2.54}}, "layered hexagonal (held flat)": {"r²SCAN+rVV10": {"a_A": 3.365, "c_A": 4.703, "c_over_a": 1.398, "mean_u": 0.5, "least_and_most_buckling_of_a_column_A": [0.0, 0.0], "volume_per_cation_site_A3": 23.06, "by_element": {"Ga": {"coordination": 3.6, "bond_A": 1.952, "bader_charge_e": 1.69}, "Hf": {"coordination": 4.4, "bond_A": 2.08, "bader_charge_e": 2.37}, "Zn": {"coordination": 3.6, "bond_A": 2.032, "bader_charge_e": 1.14}, "N": {"coordination": 3.7, "bond_A": 1.976, "bader_charge_e": -1.71}}}, "r²SCAN": {"a_A": 3.366, "c_A": 4.743}, "PBEsol": {"a_A": 3.368, "c_A": 4.715}, "LDA": {"a_A": 3.339, "c_A": 4.665}, "gap_eV": {"r²SCAN+rVV10": 1.3, "r²SCAN": 1.32, "PBEsol": 0.88, "LDA": 1.05, "HSE06": 2.19}, "last_filled_and_first_empty_levels'_shifts_from_the_wurtzite_phase_eV": {"HSE06": [0.38, 0.03]}}, "rock salt": {"search": "PET-MAD relaxed 51 starts, of which 51 kept this phase, and r²SCAN+rVV10 refined 2.", "r²SCAN+rVV10": {"a_A": 4.281, "volume_per_cation_site_A3": 19.61, "by_element": {"Ga": {"coordination": 5.9, "bond_A": 2.115, "bader_charge_e": 1.73}, "Hf": {"coordination": 5.9, "bond_A": 2.173, "bader_charge_e": 2.44}, "Zn": {"coordination": 5.8, "bond_A": 2.198, "bader_charge_e": 1.19}, "N": {"coordination": 5.8, "bond_A": 2.132, "bader_charge_e": -1.75}}}, "r²SCAN": {"a_A": 4.291}, "PBEsol": {"a_A": 4.287}, "LDA": {"a_A": 4.249}, "gap_eV": {"r²SCAN+rVV10": 1.45, "r²SCAN": 1.45, "PBEsol": 0.9, "LDA": 0.91, "HSE06": 2.28}, "last_filled_and_first_empty_levels'_shifts_from_the_wurtzite_phase_eV": {"HSE06": [-0.01, -0.27]}}, "zinc blende": {"search": "PET-MAD relaxed 51 starts, of which 51 kept this phase, and r²SCAN+rVV10 refined 2.", "r²SCAN+rVV10": {"a_A": 4.556, "volume_per_cation_site_A3": 23.65, "by_element": {"Ga": {"coordination": 4.0, "bond_A": 1.951, "bader_charge_e": 1.64}, "Hf": {"coordination": 4.0, "bond_A": 2.037, "bader_charge_e": 2.31}, "Zn": {"coordination": 4.0, "bond_A": 2.029, "bader_charge_e": 1.09}, "N": {"coordination": 4.0, "bond_A": 1.97, "bader_charge_e": -1.66}}}, "r²SCAN": {"a_A": 4.567}, "PBEsol": {"a_A": 4.561}, "LDA": {"a_A": 4.519}, "gap_eV": {"r²SCAN+rVV10": 1.79, "r²SCAN": 1.79, "PBEsol": 1.38, "LDA": 1.58, "HSE06": 2.66}, "last_filled_and_first_empty_levels'_shifts_from_the_wurtzite_phase_eV": {"HSE06": [-0.24, -0.12]}}}, "r²SCAN+rVV10_structure_of_the_wurtzite_phase": {"cell_A": [[9.725, 0.0, 0.0], [0.0, 11.23, 0.0], [0.0, 0.0, 10.397]], "fractional_positions": {"Ga": "0.9969 0.0039 0.9978; 0.1633 0.2477 0.9995; 0.0024 0.1625 0.2519; 0.1657 0.4096 0.2509; 0.9995 0.9995 0.5019; 0.1655 0.2444 0.5047; 0.0013 0.1673 0.7491; 0.1644 0.4124 0.7518; 0.9998 0.4976 0.9957; 0.0008 0.6712 0.2560; 0.1654 0.9260 0.2555; 0.9982 0.4998 0.5064; 0.1619 0.7583 0.5102; 0.9946 0.6652 0.7450; 0.1680 0.9247 0.7461; 0.3305 0.1649 0.2547; 0.5000 0.4063 0.2538; 0.5018 0.2422 0.5085; 0.3325 0.4953 0.9976; 0.5047 0.7565 0.9898; 0.4996 0.9288 0.2542; 0.5025 0.7594 0.5084; 0.4974 0.9186 0.7509; 0.8342 0.2440 0.9947; 0.6671 0.1589 0.2546; 0.6676 0.9975 0.5018; 0.8342 0.2446 0.5050; 0.6689 0.1627 0.7451; 0.8324 0.4145 0.7512; 0.6657 0.5020 0.9907; 0.8330 0.7546 0.9943; 0.8353 0.9238 0.2517; 0.6711 0.4986 0.5103; 0.8357 0.7539 0.5047; 0.6676 0.6684 0.7489; 0.8343 0.9188 0.7511", "Hf": "0.1610 0.7552 0.9833; 0.5007 0.2456 0.9910; 0.3301 0.6703 0.2387; 0.3337 0.4982 0.5025; 0.8361 0.4122 0.2460; 0.6694 0.6723 0.2484", "Zn": "0.3354 0.0010 0.9993; 0.3339 0.0017 0.5024; 0.3320 0.1626 0.7470; 0.5013 0.4139 0.7479; 0.3354 0.6681 0.7502; 0.6675 0.9945 0.9987", "N": "0.0001 0.0019 0.1878; 0.1631 0.2488 0.1898; 0.9988 0.1654 0.4387; 0.1577 0.4145 0.4383; 0.9979 0.0030 0.6882; 0.1589 0.2526 0.6883; 0.9991 0.1684 0.9383; 0.1646 0.4166 0.9421; 0.0077 0.5055 0.1881; 0.1560 0.7580 0.1852; 0.9999 0.6652 0.4427; 0.1578 0.9147 0.4391; 0.9981 0.4989 0.6923; 0.1582 0.7529 0.6979; 0.9885 0.6593 0.9354; 0.1587 0.9259 0.9345; 0.3314 0.0015 0.1974; 0.5029 0.2452 0.1930; 0.3330 0.1771 0.4387; 0.5116 0.4136 0.4404; 0.3339 0.9931 0.6911; 0.5078 0.2454 0.6912; 0.3238 0.1714 0.9435; 0.5001 0.4230 0.9466; 0.3342 0.4905 0.1961; 0.5014 0.7605 0.1858; 0.3317 0.6750 0.4381; 0.5080 0.9148 0.4379; 0.3248 0.4973 0.6922; 0.5063 0.7505 0.6911; 0.3391 0.6631 0.9618; 0.4997 0.9133 0.9352; 0.6685 0.9989 0.1947; 0.8336 0.2406 0.1870; 0.6696 0.1650 0.4412; 0.8346 0.4149 0.4421; 0.6694 0.9974 0.6881; 0.8349 0.2505 0.6904; 0.6766 0.1647 0.9321; 0.8325 0.4145 0.9454; 0.6607 0.4981 0.1868; 0.8427 0.7554 0.1871; 0.6688 0.6653 0.4437; 0.8348 0.9157 0.4394; 0.6748 0.5040 0.6934; 0.8331 0.7518 0.6900; 0.6693 0.6675 0.9428; 0.8415 0.9140 0.9369"}}, "run_times": ["one phase's search with PET-MAD, and its r²SCAN+rVV10 relaxations in our DFT code, 6 runs (96 atoms): 109 to 228 s each on 8 vCPUs (AMD EPYC).", "one route's r²SCAN+rVV10 relaxations and elastic bands in our DFT code, with starts and steps from PET-MAD (96 atoms): 922 s on 8 vCPUs (AMD EPYC).", "r²SCAN+rVV10 single points in our DFT code, with a search for lower electronic states and Bader charges (96 atoms): 680 s on 16 vCPUs (Intel Xeon).", "the phases, bands and saddle relaxed again in r²SCAN, in our DFT code, with steps from PET-MAD (96 atoms): 735 s on 8 vCPUs (AMD EPYC).", "r²SCAN single points in our DFT code, with a search for lower electronic states (96 atoms): 250 s on 16 vCPUs (AMD EPYC).", "the phases, bands and saddle relaxed again in PBEsol, in our DFT code, with steps from PET-MAD (96 atoms): 601 s on 8 vCPUs (AMD EPYC).", "PBEsol single points in our DFT code, with a search for lower electronic states (96 atoms): 95 s on 16 vCPUs (AMD EPYC).", "the phases, bands and saddle relaxed again in LDA, in our DFT code, with steps from PET-MAD (96 atoms): 506 s on 8 vCPUs (AMD EPYC).", "LDA single points in our DFT code, with a search for lower electronic states (96 atoms): 76 s on 16 vCPUs (AMD EPYC).", "HSE06 single points in our DFT code, with a search for lower electronic states (96 atoms): 104 s on one H200."]}